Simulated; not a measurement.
{"formula": "Sr2AlOsO6", "space_group": "Fm-3m", "property": "altermagnetism and spin splitting", "method": {"name": "r²SCAN", "program": "dft", "known_error": "Its classing of a given order agreed with a second analysis for all 137 antiferromagnets in our tests, so it is as sure as the calculated order and structure."}, "notes": ["These values belong to the calculated collinear order, which may well not be the real one, and another order would have others.", "The values leave out spin–orbit coupling.", "The remaining notes are on the crystal's structure and ground state.", "The magnetic orders were compared without spin–orbit coupling, which is strong on Os, and can change which is lowest.", "r²SCAN can choose the wrong magnetic order, or give one to a crystal that really has none."], "caution": "The crystal's structure or ground state is in some doubt; see the notes after the results.", "structure": {"cell": {"a": 7.719}, "sites": [["Sr", "8c", 0.25, 0.25, 0.25], ["Al", "4a", 0, 0, 0], ["Os", "4b", 0.5, 0.5, 0.5], ["O", "24e", 0.2464, 0, 0]], "relaxed_in": "r²SCAN", "starting_structure": "a calculated one from the Alexandria database"}, "values": {"is_altermagnet": false, "largest_spin_moment_within_a_sphere_μB": 1.29}, "ground_state": {"method": "r²SCAN", "program": "dft", "energy_above_hull_meV_per_atom": 0, "magnetic_order": "antiferromagnetic"}, "notes_on_the_results": {"notes": ["In the calculated order, spins are opposed in 2/3 of the Os–Os pairs at 5.46 Å and in none at 7.72 Å. The real crystal's pattern can be another.", "It isn't an altermagnet, since a translation takes one spin's atoms to the other's, which makes the two spins' bands the same at every k-point. None of the orders that were searched is one.", "The remaining notes are on the crystal's structure and ground state.", "Without a U, the gap in r²SCAN of a compound with moments on an open d shell can be several times too narrow."]}}